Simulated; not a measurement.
{"series": "The Al adatom on AuAl (space group P2_1/m)", "what_changes": "the face", "about": "These values are gathered from the members' own records, and the series may have further members that aren't given here. A pair of members is compared in the methods that have both. The methods disagree on it if two put it in opposite orders, each by more than any stated margin, and it's otherwise too close to tell if one is within that margin. Signs are counted likewise. A percentage is null where the mean size is within the margin. Agreement between methods doesn't show that they're right.", "quantities": [{"quantity": "its migration barrier in the easiest direction, in eV", "methods_and_checks": ["Plane-wave DFT, on the structures of each member's meta-GGA, which began from a learned potential's search. PBEsol and RPBE are single points. A migration barrier is the highest saddle of the lowest route found on which the defect advances without end, over the lowest form that has the same atoms, which needn't lie on that route. The faces are bare and relaxed, and are ideal cuts unless a note says otherwise. A plane's energy here is the mean of an ideal cut's two sides, so a single face of another plane can be lower. This method missed its lab check. The main method differed from 11 measured barriers of a metal's own adatom, on faces of Al, Cu, Ir, Rh and W, by 22% on average (9 too high), and gave no value for 1 more. Our limit for passing is 20%. Vacancies, formation energies and compounds' faces are unchecked."], "members": [{"member": "(001)", "note": "Its cell has 78 sites. In r²SCAN the Al adatom on (001) rests at 0 K as Al on Au's site and Au adatom, which is 0.01 eV lower, and its barrier counts from there. Some of its structures, but not all, have moments on the slab's held underside, and their magnetism lowers them by up to 0.01 eV in r²SCAN. So that much of its energies' differences may not be the defect's own. In r²SCAN the Al adatom on (001) forms for under 0.15 eV, so in equilibrium this face wouldn't stay as it was cut. In r²SCAN the Al vacancy on (001) forms for under 0.15 eV, so in equilibrium this face wouldn't stay as it was cut. In r²SCAN the Au vacancy on (001) forms for under 0.15 eV, so in equilibrium this face wouldn't stay as it was cut.", "r²SCAN": 0.31, "PBEsol": 0.36, "RPBE": 0.31}, {"member": "(10-1)", "note": "Its cell has 76 sites. Its lowest form, or one on its route, disturbs atoms half a cell apart, and so feels its own image. A larger cell could change its energies by more than in our tests. A repeat in a wider cell, of 114 sites, gave no result, since even without the defect it has an unstable mode, which may be an error of the k-points or the functional. In r²SCAN the Al adatom on (10-1) forms for under 0.15 eV, so in equilibrium this face wouldn't stay as it was cut. In r²SCAN the Au adatom on (10-1) forms for under 0.15 eV, so in equilibrium this face wouldn't stay as it was cut.", "r²SCAN": 0.15, "PBEsol": 0.17, "RPBE": 0.11}], "agreement": {"margin": 0.05, "all methods": {"on_each_member's_sign": {"agree": 2, "disagree": 0}, "on_each_pair's_order": {"agree": 1, "disagree": 0}}, "PBEsol against r²SCAN": {"on_each_member's_sign": {"agree": 2, "disagree": 0}, "on_each_pair's_order": {"agree": 1, "disagree": 0}, "mean_difference": 0.035, "mean_absolute_difference_as_percent_of_the_mean_size": 15.2, "mean_absolute_difference_in_changes_between_members_as_percent_of_their_mean_size": 18.7}, "RPBE against r²SCAN": {"on_each_member's_sign": {"agree": 2, "disagree": 0}, "on_each_pair's_order": {"agree": 1, "disagree": 0}, "mean_difference": -0.02, "mean_absolute_difference_as_percent_of_the_mean_size": 8.7, "mean_absolute_difference_in_changes_between_members_as_percent_of_their_mean_size": 25.0}}}]}